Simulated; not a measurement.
{"solid": "Co2Si", "about": "A crystal that was tested as a rival to conductors in their atomic layer deposition. It may be unstable, or no solid at these temperatures. It was relaxed from a database's structure, with no shaking. No other forms were searched, so this needn't be the lowest or the usual one.", "method": "Plane-wave PAW DFT, with no Hubbard U or spin–orbit coupling. rev-vdW-DF2 made the structures, and the other functionals are single points on those. Each energy had a search for lower electronic states, and is extrapolated to no smearing. optB88-vdW is close kin to rev-vdW-DF2, so their agreement shows little, and RPBE has no dispersion, which leaves layered and molecular crystals strained or unbound. Every functional's thermal terms come from rev-vdW-DF2's harmonic phonons (by phonopy), at a fixed volume, with no electronic, magnetic or configurational entropy. Melting, sublimation and other changes of phase are ignored.", "lab_check": "Against 26 measured enthalpies of formation of silicides and aluminides, the mean absolute error was 0.032 eV an atom (5.9% of the mean size) in rev-vdW-DF2, 0.046 (8.6%) in r²SCAN+rVV10, 0.049 (9.1%) in optB88-vdW and 0.026 (4.8%) in RPBE. In rev-vdW-DF2, 226 differences between them of over 0.1 eV an atom (0.29 on average) were 15% off, and 100% had the right sign. So rev-vdW-DF2 met our pass mark (0.07 eV an atom and 15%, with differences under 50% off and 85% right in sign). Other solids weren't checked.", "formation_in_eV_an_atom": {"from": "solid Co and solid Si", "static_energy": {"rev-vdW-DF2": -0.436, "r²SCAN+rVV10": -0.352, "optB88-vdW": -0.37, "RPBE": -0.398}, "agreement_on_that": "The methods agree on the sign, and range over 0.08 eV an atom, or 22% of their mean.", "enthalpy_at_298_K": {"rev-vdW-DF2": -0.435, "r²SCAN+rVV10": -0.352, "optB88-vdW": -0.369, "RPBE": -0.398}, "free_energy_at_200_°C": {"rev-vdW-DF2": -0.43, "r²SCAN+rVV10": -0.346, "optB88-vdW": -0.364, "RPBE": -0.392}, "free_energy_at_300_°C": {"rev-vdW-DF2": -0.429, "r²SCAN+rVV10": -0.345, "optB88-vdW": -0.363, "RPBE": -0.391}, "free_energy_at_400_°C": {"rev-vdW-DF2": -0.427, "r²SCAN+rVV10": -0.344, "optB88-vdW": -0.361, "RPBE": -0.39}}, "in_rev-vdW-DF2": {"space_group": "Pnma (62)", "volume_in_Å³_an_atom": 10.5, "shortest_distances_in_Å": {"Co–Co": 2.475, "Co–Si": 2.282, "Si–Si": 3.083}, "structure": {"cell": {"a_Å": 4.864, "b_Å": 3.695, "c_Å": 7.014, "alpha": 90.0, "beta": 90.0, "gamma": 90.0}, "fractional_positions": "Co 0.3270 0.7500 0.0652; Co 0.6730 0.2500 0.9348; Co 0.8270 0.7500 0.4348; Co 0.1730 0.2500 0.5652; Co 0.0366 0.2500 0.2173; Co 0.9634 0.7500 0.7827; Co 0.5366 0.2500 0.2827; Co 0.4634 0.7500 0.7173; Si 0.7031 0.2500 0.6055; Si 0.2969 0.7500 0.3945; Si 0.2031 0.2500 0.8945; Si 0.7969 0.7500 0.1055"}, "phonons": {"atoms_in_the_supercell": 48, "highest_in_cm⁻¹_with_no_LO–TO_splitting": 412, "zero_point_energy_in_eV_an_atom": 0.047, "entropy_at_298_K_in_J/K_a_mole_of_formula_units": 70.3}}, "moments_in_μB": {"rev-vdW-DF2": {"largest_on_an_atom": 0.33, "net_a_formula_unit": 0.49}, "r²SCAN+rVV10": {"largest_on_an_atom": 1.02, "net_a_formula_unit": 1.53}, "optB88-vdW": {"largest_on_an_atom": 0.34, "net_a_formula_unit": 0.5}, "RPBE": {"largest_on_an_atom": 0.44, "net_a_formula_unit": 0.64}}, "doubts": ["Only collinear magnetic orders that fit this cell were searched.", "Some of these results are doubtful; see the notes after them."], "notes_on_the_results": {"doubts": ["In rev-vdW-DF2 the search couldn't confirm that its electronic state is the lowest.", "In optB88-vdW the search couldn't confirm that its electronic state is the lowest.", "In RPBE the search couldn't confirm that its electronic state is the lowest."]}, "run_times": ["rev-vdW-DF2 relaxation of a crystal (12 atoms): 22 s on 16 vCPUs (AMD EPYC).", "rev-vdW-DF2 single point, with a search for lower electronic states (12 atoms): 45 s on 16 vCPUs (AMD EPYC).", "r²SCAN+rVV10 single point, with a search for lower electronic states (12 atoms): 57 s on 16 vCPUs (AMD EPYC).", "optB88-vdW single point, with a search for lower electronic states (12 atoms): 40 s on 16 vCPUs (AMD EPYC).", "RPBE single point, with a search for lower electronic states (12 atoms): 42 s on 16 vCPUs (AMD EPYC).", "rev-vdW-DF2 forces for phonopy's finite displacements, in the DFT code (48 atoms): 285 s on 16 vCPUs (AMD EPYC)."]}